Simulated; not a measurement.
{"series": "Responses to fields and strains: Al0.75Sc0.25N with n Si on cation sites and n C on anion sites, in a cell of 48 formula units, stress-free", "what_changes": "the number n", "about": "These values are gathered from the members' own records, and the series may have further members that aren't given here. A pair of members is compared in the methods that have both. The methods disagree on it if two put it in opposite orders, each by more than any stated margin, and it's otherwise too close to tell if one is within that margin. Signs are counted likewise. A percentage is null where the mean size is within the margin. Agreement between methods doesn't show that they're right.", "quantities": [{"quantity": "the wurtzite phase's static permittivity along c", "methods_and_checks": ["DFT, for one domain at 0 K, from structures that the learned potential PET-MAD proposed. Each functional has its own relaxations. Against measurements, the static permittivity of stress-free cells in r²SCAN+rVV10 had errors of −35 to +15% (9 values) in AlN and its alloys."], "members": [{"member": "n = 0 (Al36Sc12N48)", "r²SCAN+rVV10": 11.97, "r²SCAN": 11.98, "PBEsol": 12.8, "LDA": 12.58, "HSE06": 11.86}, {"member": "n = 1 (Al35Sc12SiCN47)", "r²SCAN+rVV10": 12.24, "r²SCAN": 12.24, "PBEsol": 13.09, "LDA": 12.88, "HSE06": 12.13}, {"member": "n = 2 (Al34Sc12Si2C2N46)", "r²SCAN+rVV10": 12.52, "r²SCAN": 12.52, "PBEsol": 13.41, "LDA": 13.21, "HSE06": 12.4}, {"member": "n = 4 (Al32Sc12Si4C4N44)", "r²SCAN+rVV10": 12.9, "r²SCAN": 12.91, "PBEsol": 13.84, "LDA": 13.63, "HSE06": 12.76}], "agreement": {"margin": 0.05, "all methods": {"on_each_member's_sign": {"agree": 4, "disagree": 0}, "on_each_pair's_order": {"agree": 6, "disagree": 0}}, "r²SCAN against r²SCAN+rVV10": {"on_each_member's_sign": {"agree": 4, "disagree": 0}, "on_each_pair's_order": {"agree": 6, "disagree": 0}, "mean_difference": 0.005, "mean_absolute_difference_as_percent_of_the_mean_size": 0.0, "mean_absolute_difference_in_changes_between_members_as_percent_of_their_mean_size": 1.3}, "PBEsol against r²SCAN+rVV10": {"on_each_member's_sign": {"agree": 4, "disagree": 0}, "on_each_pair's_order": {"agree": 6, "disagree": 0}, "mean_difference": 0.877, "mean_absolute_difference_as_percent_of_the_mean_size": 7.1, "mean_absolute_difference_in_changes_between_members_as_percent_of_their_mean_size": 12.1}, "LDA against r²SCAN+rVV10": {"on_each_member's_sign": {"agree": 4, "disagree": 0}, "on_each_pair's_order": {"agree": 6, "disagree": 0}, "mean_difference": 0.668, "mean_absolute_difference_as_percent_of_the_mean_size": 5.4, "mean_absolute_difference_in_changes_between_members_as_percent_of_their_mean_size": 13.4}, "HSE06 against r²SCAN+rVV10": {"on_each_member's_sign": {"agree": 4, "disagree": 0}, "on_each_pair's_order": {"agree": 6, "disagree": 0}, "mean_difference": -0.12, "mean_absolute_difference_as_percent_of_the_mean_size": 1.0, "mean_absolute_difference_in_changes_between_members_as_percent_of_their_mean_size": 3.3}}}, {"quantity": "the wurtzite phase's e33, in C/m²", "methods_and_checks": ["DFT, for one domain at 0 K, from structures that the learned potential PET-MAD proposed. Each functional has its own relaxations. Against measurements, the constants e of stress-free cells in r²SCAN+rVV10 had errors of −13 to +24% (14 values) in AlN and its alloys."], "members": [{"member": "n = 0 (Al36Sc12N48)", "r²SCAN+rVV10": 2.25, "r²SCAN": 2.17, "PBEsol": 2.36, "LDA": 2.49, "HSE06": 2.27}, {"member": "n = 1 (Al35Sc12SiCN47)", "r²SCAN+rVV10": 2.32, "r²SCAN": 2.23, "PBEsol": 2.44, "LDA": 2.57, "HSE06": 2.34}, {"member": "n = 2 (Al34Sc12Si2C2N46)", "r²SCAN+rVV10": 2.41, "r²SCAN": 2.32, "PBEsol": 2.54, "LDA": 2.68, "HSE06": 2.43}, {"member": "n = 4 (Al32Sc12Si4C4N44)", "r²SCAN+rVV10": 2.42, "r²SCAN": 2.34, "PBEsol": 2.56, "LDA": 2.69, "HSE06": 2.45}], "agreement": {"margin": 0.015, "all methods": {"on_each_member's_sign": {"agree": 4, "disagree": 0}, "on_each_pair's_order": {"agree": 5, "disagree": 0, "too_close_to_tell": 1}}, "r²SCAN against r²SCAN+rVV10": {"on_each_member's_sign": {"agree": 4, "disagree": 0}, "on_each_pair's_order": {"agree": 5, "disagree": 0, "too_close_to_tell": 1}, "mean_difference": -0.085, "mean_absolute_difference_as_percent_of_the_mean_size": 3.6, "mean_absolute_difference_in_changes_between_members_as_percent_of_their_mean_size": 6.7}, "PBEsol against r²SCAN+rVV10": {"on_each_member's_sign": {"agree": 4, "disagree": 0}, "on_each_pair's_order": {"agree": 5, "disagree": 0, "too_close_to_tell": 1}, "mean_difference": 0.125, "mean_absolute_difference_as_percent_of_the_mean_size": 5.3, "mean_absolute_difference_in_changes_between_members_as_percent_of_their_mean_size": 16.7}, "LDA against r²SCAN+rVV10": {"on_each_member's_sign": {"agree": 4, "disagree": 0}, "on_each_pair's_order": {"agree": 5, "disagree": 0, "too_close_to_tell": 1}, "mean_difference": 0.258, "mean_absolute_difference_as_percent_of_the_mean_size": 11.0, "mean_absolute_difference_in_changes_between_members_as_percent_of_their_mean_size": 18.3}, "HSE06 against r²SCAN+rVV10": {"on_each_member's_sign": {"agree": 4, "disagree": 0}, "on_each_pair's_order": {"agree": 5, "disagree": 0, "too_close_to_tell": 1}, "mean_difference": 0.0225, "mean_absolute_difference_as_percent_of_the_mean_size": 1.0, "mean_absolute_difference_in_changes_between_members_as_percent_of_their_mean_size": 5.0}}}, {"quantity": "the wurtzite phase's d33 with its plane clamped, in pm/V", "methods_and_checks": ["DFT, for one domain at 0 K, from structures that the learned potential PET-MAD proposed. Each functional has its own relaxations. Against measurements, the constants d of stress-free cells in r²SCAN+rVV10 had errors of −22 to +28% (9 values) in AlN and its alloys."], "members": [{"member": "n = 0 (Al36Sc12N48)", "r²SCAN+rVV10": 9.06, "r²SCAN": 8.66, "PBEsol": 10.55, "LDA": 10.84, "HSE06": 9.2}, {"member": "n = 1 (Al35Sc12SiCN47)", "r²SCAN+rVV10": 9.45, "r²SCAN": 9.02, "PBEsol": 11.04, "LDA": 11.35, "HSE06": 9.61}, {"member": "n = 2 (Al34Sc12Si2C2N46)", "r²SCAN+rVV10": 9.97, "r²SCAN": 9.52, "PBEsol": 11.7, "LDA": 12.03, "HSE06": 10.15}, {"member": "n = 4 (Al32Sc12Si4C4N44)", "r²SCAN+rVV10": 9.91, "r²SCAN": 9.51, "PBEsol": 11.64, "LDA": 11.9, "HSE06": 10.11}], "agreement": {"margin": 0.05, "all methods": {"on_each_member's_sign": {"agree": 4, "disagree": 0}, "on_each_pair's_order": {"agree": 5, "disagree": 0, "too_close_to_tell": 1}}, "r²SCAN against r²SCAN+rVV10": {"on_each_member's_sign": {"agree": 4, "disagree": 0}, "on_each_pair's_order": {"agree": 5, "disagree": 0, "too_close_to_tell": 1}, "mean_difference": -0.42, "mean_absolute_difference_as_percent_of_the_mean_size": 4.4, "mean_absolute_difference_in_changes_between_members_as_percent_of_their_mean_size": 5.6}, "PBEsol against r²SCAN+rVV10": {"on_each_member's_sign": {"agree": 4, "disagree": 0}, "on_each_pair's_order": {"agree": 6, "disagree": 0}, "mean_difference": 1.63, "mean_absolute_difference_as_percent_of_the_mean_size": 17.0, "mean_absolute_difference_in_changes_between_members_as_percent_of_their_mean_size": 27.0}, "LDA against r²SCAN+rVV10": {"on_each_member's_sign": {"agree": 4, "disagree": 0}, "on_each_pair's_order": {"agree": 6, "disagree": 0}, "mean_difference": 1.93, "mean_absolute_difference_as_percent_of_the_mean_size": 20.1, "mean_absolute_difference_in_changes_between_members_as_percent_of_their_mean_size": 29.2}, "HSE06 against r²SCAN+rVV10": {"on_each_member's_sign": {"agree": 4, "disagree": 0}, "on_each_pair's_order": {"agree": 5, "disagree": 0, "too_close_to_tell": 1}, "mean_difference": 0.17, "mean_absolute_difference_as_percent_of_the_mean_size": 1.8, "mean_absolute_difference_in_changes_between_members_as_percent_of_their_mean_size": 6.3}}}, {"quantity": "the wurtzite phase's thickness coupling kt², in %", "methods_and_checks": ["DFT, for one domain at 0 K, from structures that the learned potential PET-MAD proposed. Each functional has its own relaxations. Against measurements, the coupling of stress-free cells in r²SCAN+rVV10 had errors of −4 to +94% (7 values) in AlN and its alloys."], "members": [{"member": "n = 0 (Al36Sc12N48)", "r²SCAN+rVV10": 16.1, "r²SCAN": 15.0, "PBEsol": 18.0, "LDA": 19.5, "HSE06": 16.6}, {"member": "n = 1 (Al35Sc12SiCN47)", "r²SCAN+rVV10": 16.8, "r²SCAN": 15.7, "PBEsol": 18.9, "LDA": 20.4, "HSE06": 17.3}, {"member": "n = 2 (Al34Sc12Si2C2N46)", "r²SCAN+rVV10": 17.8, "r²SCAN": 16.6, "PBEsol": 20.0, "LDA": 21.6, "HSE06": 18.3}, {"member": "n = 4 (Al32Sc12Si4C4N44)", "r²SCAN+rVV10": 17.4, "r²SCAN": 16.3, "PBEsol": 19.6, "LDA": 21.0, "HSE06": 18.0}], "agreement": {"margin": 0.15, "all methods": {"on_each_member's_sign": {"agree": 4, "disagree": 0}, "on_each_pair's_order": {"agree": 6, "disagree": 0}}, "r²SCAN against r²SCAN+rVV10": {"on_each_member's_sign": {"agree": 4, "disagree": 0}, "on_each_pair's_order": {"agree": 6, "disagree": 0}, "mean_difference": -1.12, "mean_absolute_difference_as_percent_of_the_mean_size": 6.6, "mean_absolute_difference_in_changes_between_members_as_percent_of_their_mean_size": 5.3}, "PBEsol against r²SCAN+rVV10": {"on_each_member's_sign": {"agree": 4, "disagree": 0}, "on_each_pair's_order": {"agree": 6, "disagree": 0}, "mean_difference": 2.1, "mean_absolute_difference_as_percent_of_the_mean_size": 12.3, "mean_absolute_difference_in_changes_between_members_as_percent_of_their_mean_size": 17.5}, "LDA against r²SCAN+rVV10": {"on_each_member's_sign": {"agree": 4, "disagree": 0}, "on_each_pair's_order": {"agree": 6, "disagree": 0}, "mean_difference": 3.6, "mean_absolute_difference_as_percent_of_the_mean_size": 21.1, "mean_absolute_difference_in_changes_between_members_as_percent_of_their_mean_size": 21.1}, "HSE06 against r²SCAN+rVV10": {"on_each_member's_sign": {"agree": 4, "disagree": 0}, "on_each_pair's_order": {"agree": 6, "disagree": 0}, "mean_difference": 0.525, "mean_absolute_difference_as_percent_of_the_mean_size": 3.1, "mean_absolute_difference_in_changes_between_members_as_percent_of_their_mean_size": 5.3}}}, {"quantity": "the wurtzite phase's C33, in GPa", "methods_and_checks": ["DFT, for one domain at 0 K, from structures that the learned potential PET-MAD proposed. Each functional has its own relaxations. Against measurements, the stiffness of stress-free cells in r²SCAN+rVV10 had errors of −16 to +14% (19 values) in AlN and its alloys."], "members": [{"member": "n = 0 (Al36Sc12N48)", "r²SCAN+rVV10": 248.0, "r²SCAN": 251.0, "PBEsol": 224.0, "LDA": 230.0, "HSE06": 246.0}, {"member": "n = 1 (Al35Sc12SiCN47)", "r²SCAN+rVV10": 245.0, "r²SCAN": 248.0, "PBEsol": 221.0, "LDA": 226.0, "HSE06": 243.0}, {"member": "n = 2 (Al34Sc12Si2C2N46)", "r²SCAN+rVV10": 242.0, "r²SCAN": 244.0, "PBEsol": 217.0, "LDA": 222.0, "HSE06": 239.0}, {"member": "n = 4 (Al32Sc12Si4C4N44)", "r²SCAN+rVV10": 244.0, "r²SCAN": 246.0, "PBEsol": 220.0, "LDA": 226.0, "HSE06": 242.0}], "agreement": {"margin": 1.5, "all methods": {"on_each_member's_sign": {"agree": 4, "disagree": 0}, "on_each_pair's_order": {"agree": 5, "disagree": 0, "too_close_to_tell": 1}}, "r²SCAN against r²SCAN+rVV10": {"on_each_member's_sign": {"agree": 4, "disagree": 0}, "on_each_pair's_order": {"agree": 5, "disagree": 0, "too_close_to_tell": 1}, "mean_difference": 2.5, "mean_absolute_difference_as_percent_of_the_mean_size": 1.0, "mean_absolute_difference_in_changes_between_members_as_percent_of_their_mean_size": 21.1}, "PBEsol against r²SCAN+rVV10": {"on_each_member's_sign": {"agree": 4, "disagree": 0}, "on_each_pair's_order": {"agree": 5, "disagree": 0, "too_close_to_tell": 1}, "mean_difference": -24.2, "mean_absolute_difference_as_percent_of_the_mean_size": 9.9, "mean_absolute_difference_in_changes_between_members_as_percent_of_their_mean_size": 15.8}, "LDA against r²SCAN+rVV10": {"on_each_member's_sign": {"agree": 4, "disagree": 0}, "on_each_pair's_order": {"agree": 5, "disagree": 0, "too_close_to_tell": 1}, "mean_difference": -18.8, "mean_absolute_difference_as_percent_of_the_mean_size": 7.7, "mean_absolute_difference_in_changes_between_members_as_percent_of_their_mean_size": 36.8}, "HSE06 against r²SCAN+rVV10": {"on_each_member's_sign": {"agree": 4, "disagree": 0}, "on_each_pair's_order": {"agree": 5, "disagree": 0, "too_close_to_tell": 1}, "mean_difference": -2.25, "mean_absolute_difference_as_percent_of_the_mean_size": 0.9, "mean_absolute_difference_in_changes_between_members_as_percent_of_their_mean_size": 15.8}}}]}